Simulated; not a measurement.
{"formula": "CoReO4", "space_group": "Cmmm", "property": "relaxed structure and formation energy", "method": {"name": "r²SCAN+U (U = 2.3 eV on Co)", "program": "our DFT code", "known_error": "On oxides and halides with a U in our tests, it missed measured formation enthalpies by 0.03 eV per atom and volumes by 1% on average. Its competing phases and elements may have used any of our builds. Put on one zero, their energies agreed within 0.13 meV per atom in nine of ten, but about one magnetic run in fifty ended in another state."}, "notes": ["A learned potential took the relaxation's first steps, and DFT finished it. No distortion of lower symmetry was looked for, except any that an order of spins or orbitals brings, so the crystal may be unstable against one.", "The values with spin–orbit coupling rest on a further run, with no atom moved and the spins started along c. All the others leave it out. In our tests on six compounds, our DFT code and VASP differed by 0.01 eV per atom on average in the coupling's effect on the formation energy.", "The hull is built from a list of measured and predicted phases of these elements, in the same method. Most of those were relaxed by a learned potential and then loosely by DFT, which in a few left the potential's cell as it was.", "The energies of the metals with a U, and of O₂, F₂ and Cl₂, each have a shift that is fitted to measured formation enthalpies.", "A label such as O1 counts that element's sites, in the structure's order.", "The formation energy is relative to Co's fitted energy, hcp Re and O₂'s fitted energy.", "A non-collinear magnetic order, of which none was calculated, may be lower.", "Its gap is called direct or indirect in the zone of the magnetic cell, which is twice as large as the crystal's primitive cell and folds its bands.", "The magnetic orders were compared without spin–orbit coupling, which is strong on Re, and can change which is lowest.", "r²SCAN+U can choose the wrong magnetic order, or give one to a crystal that really has none."], "caution": "Some of these results are doubtful; see the notes after them.", "structure": {"cell": {"a": 6.413, "b": 6.572, "c": 3.073}, "sites": [["Co", "2a", 0, 0, 0], ["Re", "2c", 0.5, 0, 0.5], ["O", "4h", 0.2156, 0, 0.5], ["O", "4i", 0, 0.3104, 0]], "relaxed_in": "r²SCAN+U (U = 2.3 eV on Co)", "before_relaxation": {"source": "a calculated one from the Materials Project", "space_group": "Cmmm", "cell": {"a": 6.347, "b": 6.653, "c": 2.869}, "sites": [["Co", "2a", 0, 0, 0], ["Re", "2c", 0.5, 0, 0.5], ["O", "4h", 0.2023, 0, 0.5], ["O", "4i", 0, 0.2899, 0]]}}, "values": {"formation_energy_eV_per_atom": -1.639, "energy_above_hull_meV_per_atom": 34, "band_gap_eV": 0.91, "gap_is_direct": false, "least_direct_gap_eV": 1.39, "density_g_per_cm3": 7.93, "volume_Å3_per_atom": 10.79, "magnetic_order": "antiferromagnetic", "kind_of_order_is_decided_in_this_method": true, "net_moment_μB_per_formula_unit": 0.0, "formation_energy_with_spin_orbit_eV_per_atom": -1.628, "band_gap_with_spin_orbit_eV": 0.87, "dimensions_of_bonding": 3, "is_polar": false, "nearest_neighbours_Å": {"Re–O": 1.82, "Co–O": 2.04}, "neighbours": {"Co": "6 O (2 at 2.04 and 4 at 2.07 Å) [CoO₆ octahedron, angles 84 to 96°]", "Re": "6 O (2 at 1.82 and 4 at 1.98 Å) [ReO₆ octahedron, angles 78 to 102°]", "O1": "1 Re at 1.82 Å and 2 Co at 2.07 Å", "O2": "2 Re at 1.98 Å and 1 Co at 2.04 Å"}, "shortest_distances_of_other_pairs_Å": {"Co–Co": 3.07, "Re–Re": 3.07, "Co–Re": 3.56}, "lowest_mixture_of_other_formulas": [{"formula": "ReO3", "space_group": "Pm-3m", "share_of_atoms": 0.667, "formation_energy_eV_per_atom": -1.876, "structure_is_from": "the Materials Project"}, {"formula": "CoO", "space_group": "P6_3mc", "share_of_atoms": 0.333, "formation_energy_eV_per_atom": -1.233, "structure_is_from": "the Materials Project"}], "energy_above_that_mixture_meV_per_atom": 23}, "notes_on_the_results": {"notes": ["Through its 6 O, Co shares edges with 2 Co, and corners with 8 Re. Through its 6 O, Re shares edges with 2 Re, and corners with 8 Co.", "The crystal lies 34 meV per atom above another structure of this formula, one from our own calculations in space group C2/m. That structure has a formation energy of −1.673 eV per atom and 10.7 Å³ per atom, and is listed with 12 atoms in its primitive cell. On its own mesh of k-points, that structure's gap is 1.1 eV in r²SCAN+U (a full calculation may find another magnetic order, and a gap that differs by about 1 eV).", "The CoO in the mixture lies 4 meV per atom below its usual form, which is in space group Fm-3m (COD 1533087).", "Occupations of the d shells' natural orbitals, out of 1 for each spin, with U = 2.3 eV on Co: Co, majority 1.00, 0.99 × 2, 0.97 × 2 and minority 0.99, 0.98, 0.14, 0.12, 0.04.", "The electrons with a U may settle in several states, and this is the lowest that a search found in this cell. The orbitals with a U have less symmetry than the starting structure, and the atoms were free to follow.", "The crystal has moments on Re, which has no U, and in our tests on such compounds the gap in r²SCAN+U was typically a third of HSE06's."]}, "run_times": {"relaxation_and_ground_state": ["Our DFT code, r²SCAN+U single point, 5 runs (6 atoms, spin-polarised): from 10 s (144 k-points) to 26 s (128 k-points) on 4 vCPUs (Intel Xeon), summing to 79 s.", "Our DFT code, r²SCAN+U search for the lowest filling of the orbitals, 3 runs (spin-polarised, light settings): from 13 s (12 atoms, 30 k-points) to 47 s (6 atoms, 45 k-points) on 4 vCPUs, summing to 91 s.", "Our DFT code, r²SCAN+U relaxation, 10 runs: from 10 s (6 atoms, 576 k-points, spin-polarised, 2 steps) to 2.4 min (6 atoms, 1,408 k-points, spin-polarised, 5 steps) on 16 vCPUs (Intel Xeon), summing to 6.7 min.", "Our DFT code, r²SCAN+U single point, 13 runs (light settings): from 7 s (12 atoms, 40 k-points, spin-polarised) to 19 s (6 atoms, 432 k-points, spin-polarised) on 4 vCPUs (AMD EPYC), summing to 3.0 min.", "Our DFT code, r²SCAN+U single point, 18 runs (spin-polarised, light settings): from 8 s (12 atoms, 216 k-points) to 30 s (24 atoms, 108 k-points) on 16 vCPUs (AMD EPYC), summing to 3.9 min.", "Our DFT code, r²SCAN+U relaxation, 5 runs: from 16 s (6 atoms, 1,458 k-points, 7 steps) to 24 s (6 atoms, 560 k-points, spin-polarised, 8 steps) on 16 vCPUs (AMD EPYC), summing to 89 s.", "Our DFT code, r²SCAN+U single point with band energies, 2 runs (12 atoms, 288 k-points, spin-polarised): 14 s (bands at 93 k-points) and 16 s (bands at 266 k-points) on 16 vCPUs (AMD EPYC).", "Our DFT code, r²SCAN+U single point with band energies (12 atoms, 90 k-points, bands at 14 k-points, spin-polarised): 16 s on 4 vCPUs (AMD EPYC).", "Our DFT code, r²SCAN+U+SOC single point with band energies (12 atoms, 90 k-points, bands at 14 k-points): 17 s on 16 vCPUs (AMD EPYC).", "Together these used 3.8 vCPU-hours."]}}